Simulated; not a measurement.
{"series": "The ions of Ni(iPr-amd)X, in the gas", "what_changes": "the ligand X", "about": "These values are gathered from the members' own records, and the series may have further members that aren't given here. A pair of members is compared in the methods that have both. The methods disagree on it if two put it in opposite orders, each by more than any stated margin, and it's otherwise too close to tell if one is within that margin. Signs are counted likewise. A percentage is null where the mean size is within the margin. Agreement between methods doesn't show that they're right.", "quantities": [{"quantity": "the vertical ionisation energy, in eV", "methods_and_checks": ["Single points in PySCF, in a triple-zeta basis with diffuse functions (quadruple zeta for CCSD(T)), on ωB97X-D3(BJ) structures, with a shared spin–orbit shift and, unless the value is vertical, zero-point energy. A member may never have been made. The check that follows covers only the members that are marked as within it. On 24 measured vertical ionisation energies of transition metals' compounds (d⁰ and d¹⁰ halides and oxides, metallocenes and two carbonyls), ωB97M-V is off by a mean of 0.22 eV (2.3%), which passes the limit of 5% that was set beforehand, as do its trends."], "members": [{"member": "NiH(iPr-amd) (X = H)", "note": "In ωB97M-V, NiH(iPr-amd)⁺ at the neutral's structure is a mixture of spins (⟨S²⟩ is 1.73, against 0.75 for a pure doublet), and no energy is corrected for that.", "ωB97M-V": 7.53, "PBE0-D3(BJ)": 7.38, "r²SCAN-D4": 7.35, "B2GP-PLYP-D3(BJ)": 7.61}, {"member": "NiF(iPr-amd) (X = F)", "note": "In B2GP-PLYP-D3(BJ), NiF(iPr-amd)⁺ at the neutral's structure slid away from the electronic state that it started in.", "ωB97M-V": 7.87, "PBE0-D3(BJ)": 7.7, "r²SCAN-D4": 7.65, "B2GP-PLYP-D3(BJ)": 7.92}, {"member": "Ni(OH)(iPr-amd) (X = OH, hydroxo)", "ωB97M-V": 7.57, "PBE0-D3(BJ)": 7.39, "r²SCAN-D4": 7.24, "B2GP-PLYP-D3(BJ)": 7.69}], "agreement": {"margin": 0.05, "all methods": {"on_each_member's_sign": {"agree": 3, "disagree": 0}, "on_each_pair's_order": {"agree": 2, "disagree": 1}}, "PBE0-D3(BJ) against ωB97M-V": {"on_each_member's_sign": {"agree": 3, "disagree": 0}, "on_each_pair's_order": {"agree": 2, "disagree": 0, "too_close_to_tell": 1}, "mean_difference": -0.167, "mean_absolute_difference_as_percent_of_the_mean_size": 2.2, "mean_absolute_difference_in_changes_between_members_as_percent_of_their_mean_size": 8.8}, "r²SCAN-D4 against ωB97M-V": {"on_each_member's_sign": {"agree": 3, "disagree": 0}, "on_each_pair's_order": {"agree": 2, "disagree": 0, "too_close_to_tell": 1}, "mean_difference": -0.243, "mean_absolute_difference_as_percent_of_the_mean_size": 3.2, "mean_absolute_difference_in_changes_between_members_as_percent_of_their_mean_size": 44.1}, "B2GP-PLYP-D3(BJ) against ωB97M-V": {"on_each_member's_sign": {"agree": 3, "disagree": 0}, "on_each_pair's_order": {"agree": 2, "disagree": 0, "too_close_to_tell": 1}, "mean_difference": 0.0833, "mean_absolute_difference_as_percent_of_the_mean_size": 1.1, "mean_absolute_difference_in_changes_between_members_as_percent_of_their_mean_size": 20.6}}}, {"quantity": "the adiabatic ionisation energy, in eV", "methods_and_checks": ["Single points in PySCF, in a triple-zeta basis with diffuse functions (quadruple zeta for CCSD(T)), on ωB97X-D3(BJ) structures, with a shared spin–orbit shift and, unless the value is vertical, zero-point energy. A member may never have been made. Each ion has the lowest form that any start reached. Other isomers weren't searched for, and may lie lower. The check that follows covers only the members that are marked as within it. On 23 measured adiabatic ionisation energies of transition metals' compounds (small oxides, carbonyls, Cp compounds and three monofluorides), ωB97M-V is off by a mean of 0.22 eV (2.9%), which passes the limit of 5% that was set beforehand, as do its trends."], "members": [{"member": "NiH(iPr-amd) (X = H)", "note": "The methods disagree on the spin of NiH(iPr-amd)⁺: the doublet is lower in r²SCAN-D4, by up to 0.05 eV. The relaxed NiH(iPr-amd)⁺ is taken as the quartet in every method.", "ωB97M-V": 7.24, "PBE0-D3(BJ)": 7.07, "r²SCAN-D4": 6.98, "B2GP-PLYP-D3(BJ)": 7.33}, {"member": "NiF(iPr-amd) (X = F)", "note": "The doublet of NiF(iPr-amd)⁺ lies too close to its quartet to be sure of its spin.", "ωB97M-V": 7.6, "PBE0-D3(BJ)": 7.43, "r²SCAN-D4": 7.36, "B2GP-PLYP-D3(BJ)": 7.65}, {"member": "Ni(OH)(iPr-amd) (X = OH, hydroxo)", "note": "The doublet of Ni(OH)(iPr-amd)⁺ lies too close to its quartet to be sure of its spin.", "ωB97M-V": 7.3, "PBE0-D3(BJ)": 7.13, "r²SCAN-D4": 7.0, "B2GP-PLYP-D3(BJ)": 7.39}], "agreement": {"margin": 0.05, "all methods": {"on_each_member's_sign": {"agree": 3, "disagree": 0}, "on_each_pair's_order": {"agree": 2, "disagree": 0, "too_close_to_tell": 1}}, "PBE0-D3(BJ) against ωB97M-V": {"on_each_member's_sign": {"agree": 3, "disagree": 0}, "on_each_pair's_order": {"agree": 3, "disagree": 0}, "mean_difference": -0.17, "mean_absolute_difference_as_percent_of_the_mean_size": 2.3, "mean_absolute_difference_in_changes_between_members_as_percent_of_their_mean_size": 0.0}, "r²SCAN-D4 against ωB97M-V": {"on_each_member's_sign": {"agree": 3, "disagree": 0}, "on_each_pair's_order": {"agree": 2, "disagree": 0, "too_close_to_tell": 1}, "mean_difference": -0.267, "mean_absolute_difference_as_percent_of_the_mean_size": 3.6, "mean_absolute_difference_in_changes_between_members_as_percent_of_their_mean_size": 16.7}, "B2GP-PLYP-D3(BJ) against ωB97M-V": {"on_each_member's_sign": {"agree": 3, "disagree": 0}, "on_each_pair's_order": {"agree": 3, "disagree": 0}, "mean_difference": 0.0767, "mean_absolute_difference_as_percent_of_the_mean_size": 1.0, "mean_absolute_difference_in_changes_between_members_as_percent_of_their_mean_size": 11.1}}}, {"quantity": "the adiabatic electron affinity, in eV", "methods_and_checks": ["Single points in PySCF, in a triple-zeta basis with diffuse functions (quadruple zeta for CCSD(T)), on ωB97X-D3(BJ) structures, with a shared spin–orbit shift and, unless the value is vertical, zero-point energy. A member may never have been made. Each ion has the lowest form that any start reached. Other isomers weren't searched for, and may lie lower. The check that follows covers only the members that are marked as within it. On 36 measured adiabatic electron affinities of transition metals' compounds (mostly oxides and carbonyls, with only two halides), ωB97M-V is off by a mean of 0.20 eV (9.8%), which passes the limit of 12% that was set beforehand, as do its trends."], "members": [{"member": "NiH(iPr-amd) (X = H)", "ωB97M-V": 1.1, "PBE0-D3(BJ)": 1.01, "r²SCAN-D4": 0.97, "B2GP-PLYP-D3(BJ)": 1.59}, {"member": "NiF(iPr-amd) (X = F)", "ωB97M-V": 1.14, "PBE0-D3(BJ)": 1.04, "r²SCAN-D4": 1.02, "B2GP-PLYP-D3(BJ)": 1.58}, {"member": "Ni(OH)(iPr-amd) (X = OH, hydroxo)", "ωB97M-V": 0.96, "PBE0-D3(BJ)": 0.85, "r²SCAN-D4": 0.86, "B2GP-PLYP-D3(BJ)": 1.4}], "agreement": {"margin": 0.05, "all methods": {"on_each_member's_sign": {"agree": 3, "disagree": 0}, "on_each_pair's_order": {"agree": 2, "disagree": 0, "too_close_to_tell": 1}}, "PBE0-D3(BJ) against ωB97M-V": {"on_each_member's_sign": {"agree": 3, "disagree": 0}, "on_each_pair's_order": {"agree": 2, "disagree": 0, "too_close_to_tell": 1}, "mean_difference": -0.1, "mean_absolute_difference_as_percent_of_the_mean_size": 9.4, "mean_absolute_difference_in_changes_between_members_as_percent_of_their_mean_size": 11.1}, "r²SCAN-D4 against ωB97M-V": {"on_each_member's_sign": {"agree": 3, "disagree": 0}, "on_each_pair's_order": {"agree": 2, "disagree": 0, "too_close_to_tell": 1}, "mean_difference": -0.117, "mean_absolute_difference_as_percent_of_the_mean_size": 10.9, "mean_absolute_difference_in_changes_between_members_as_percent_of_their_mean_size": 16.7}, "B2GP-PLYP-D3(BJ) against ωB97M-V": {"on_each_member's_sign": {"agree": 3, "disagree": 0}, "on_each_pair's_order": {"agree": 2, "disagree": 0, "too_close_to_tell": 1}, "mean_difference": 0.457, "mean_absolute_difference_as_percent_of_the_mean_size": 42.8, "mean_absolute_difference_in_changes_between_members_as_percent_of_their_mean_size": 27.8}}}, {"quantity": "the peak of the total cross section for ionisation by electrons, in Å²", "methods_and_checks": ["The binary-encounter-Bethe (BEB) model, on PySCF's Hartree–Fock orbitals with its threshold moved to DFT's ionisation energy, or on G₀W₀'s levels from ωB97X-D3(BJ). Both have core potentials beyond Ne. On 1 measured peak cross section of a transition metal's compound, BEB on Hartree–Fock's levels is off by 0.30 Å² (2.0%), but that is too few to judge."], "members": [{"member": "NiH(iPr-amd) (X = H)", "BEB on Hartree–Fock's levels": 26.7, "BEB on G₀W₀'s levels": 29.7}, {"member": "NiF(iPr-amd) (X = F)", "BEB on Hartree–Fock's levels": 26.2, "BEB on G₀W₀'s levels": 29.9}, {"member": "Ni(OH)(iPr-amd) (X = OH, hydroxo)", "BEB on Hartree–Fock's levels": 27.5, "BEB on G₀W₀'s levels": 31.5}], "agreement": {"BEB on G₀W₀'s levels against BEB on Hartree–Fock's levels": {"on_each_member's_sign": {"agree": 3, "disagree": 0}, "on_each_pair's_order": {"agree": 2, "disagree": 1}, "mean_difference": 3.57, "mean_absolute_difference_as_percent_of_the_mean_size": 13.3, "mean_absolute_difference_in_changes_between_members_as_percent_of_their_mean_size": 76.9}}}, {"quantity": "the mean static electronic polarisability, in Å³", "methods_and_checks": ["ωB97M-V without its VV10 term, in PySCF, with all electrons in x2c-TZVPPall and diffuse functions. The polarisability is the electronic part alone, from the dipole in small static fields. The check that follows covers only the members that are marked as within it. On 16 measured polarisabilities (of hydrides, halides, three metallocenes and OsO4), ωB97M-V is off by a mean of 0.31 Å³ (3.6%), which passes the limit of 6% that was set beforehand, as do its trends."], "members": [{"member": "NiH(iPr-amd) (X = H)", "ωB97M-V": 21.7}, {"member": "NiF(iPr-amd) (X = F)", "ωB97M-V": 20.9}, {"member": "Ni(OH)(iPr-amd) (X = OH, hydroxo)", "ωB97M-V": 21.9}]}]}